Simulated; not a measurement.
{"formula": "Ag3Al5", "space_group": "C2/m", "property": "electric field gradients and quadrupole couplings", "method": {"name": "r²SCAN", "program": "dft", "known_error": "In our tests on 74 crystals, 83 quadrupole couplings of various elements lay typically 10% from the measured ones, and within 25% four times in five, though small ones can be far off."}, "notes": ["The gradients are for atoms at rest. Vzz is the tensor's principal value of largest size. A coupling is the size of eQVzz/h, for the isotope's tabulated quadrupole moment Q (Stone, IAEA, INDC(NDS)-0833, 2021). A site's number counts its element's sites in the structure's order."], "caution": "Some of these results are doubtful; see the notes after them.", "structure": {"cell": {"a": 12.233, "b": 2.933, "c": 9.025, "beta": 125.78}, "sites": [["Ag", "2a", 0, 0, 0], ["Ag", "4i", 0.2431, 0, 0.7459], ["Al", "2d", 0, 0.5, 0.5], ["Al", "4i", 0.1266, 0, 0.3746], ["Al", "4i", 0.3788, 0, 0.1264]], "relaxed_in": "r²SCAN", "starting_structure": "a calculated one from the Alexandria database"}, "values": {"sites": {"Ag1": {"Vzz_1e21_V_per_m2": -2.61, "asymmetry": 0.58}, "Ag2": {"Vzz_1e21_V_per_m2": -3.02, "asymmetry": 0.01}, "Al1": {"Vzz_1e21_V_per_m2": -1.65, "asymmetry": 0.25, "Vzz_axis": "at 34° to its shortest bond (to Al)", "isotope": "27Al", "quadrupole_coupling_size_MHz": 5.84, "highest_NQR_line_MHz": 1.73}, "Al2": {"Vzz_1e21_V_per_m2": -0.55, "asymmetry": 0.88, "Vzz_axis": "at 29° to its shortest bond (to Ag)", "isotope": "27Al", "quadrupole_coupling_size_MHz": 1.93, "highest_NQR_line_MHz": 0.522}, "Al3": {"Vzz_1e21_V_per_m2": -1.06, "asymmetry": 0.33, "Vzz_axis": "at 36° to its shortest bond (to Ag)", "isotope": "27Al", "quadrupole_coupling_size_MHz": 3.77, "highest_NQR_line_MHz": 1.11}}}, "ground_state": {"method": "r²SCAN", "program": "dft", "energy_above_hull_meV_per_atom": 36, "magnetic_order": "none"}, "notes_on_the_results": {"notes": ["By Löwdin's projections, Al1's p orbital along the axis of Vzz holds 0.73 electrons, and the two across it 0.75 each on average; Al2's p orbital along the axis of Vzz holds 0.87 electrons, and the two across it 0.71 each on average; Al3's p orbital along the axis of Vzz holds 0.92 electrons, and the two across it 0.72 each on average. These counts move charge from anions to cations, so they compare only between sites with like neighbours, and to about 0.03 electron. In our tests such counts followed large changes of a gradient, but not always those of about 10%.", "At Ag1 and Ag2, a coarser mesh of k-points may change the gradient by up to a quarter, or by 0.04 × 10²¹ V/m² where it is small.", "Where the asymmetry is near 1, Vzz's sign and axis say little.", "The remaining notes are on the crystal's structure and ground state.", "Another structure of this formula, one from Alexandria in space group Cm, lies 25 meV per atom below the crystal."]}, "run_times": {"this_property": ["r²SCAN single point with electric field gradients, 2 runs (8 atoms): 12 s (3,267 k-points) and 14 s (1,701 k-points) on 16 vCPUs.", "r²SCAN single point (8 atoms, 735 k-points): 13 s on 16 vCPUs (Intel Xeon).", "Together these used 10 vCPU-minutes."]}}